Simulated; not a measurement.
{"material": "P-6m2 NbN(10-10) on Fm-3m ThN(100)", "family": "joints between two conductors", "design": {"substrate": "ThN", "film": "NbN P-6m2", "fit": 1}, "method": "One abrupt interface between two stoichiometric slabs in vacuum, at 0 K, with the film strained to the substrate. Indices are on the axes of each space group's standard setting. Each crystal was relaxed beforehand in r²SCAN+rVV10 in VASP. The learned potential PET-MAD ranked its faces and endings, and with D3 chose the arrangement, and but for magnetic metals and some other magnets set the film's thinning and inner displacements and each slab's far face, which DFT holds as they are. r²SCAN+rVV10 in our DFT code (PAW, 480 eV, dipole correction) relaxed up to 6 Å on each side of the interface, and the same atoms of each slab alone, for up to three pairs of endings. The values are those of the pair with the highest work of separation less the cost of its two cuts, which is the potential's less what the bare slabs gain in DFT.", "check_against_measurements": {"summary": "The works were compared with published values for 30 pairs. The 6 pairs of solid elements, whose values rest on estimated surface energies, were 0.27 J/m² off (root mean square), but the 24 of a metal on a carbide, nitride or boride, mostly measured as liquid drops and then raised by 28% (the median by which the solid metals' calculated surface energies exceed their liquids' measured surface tensions), were 1.3 J/m² too high on average, and their differences hardly beat predicting none (1.15 against 1.26 J/m²). The work functions of 41 faces, nearly all of elements, were 0.31 eV off, and 0.11 eV too low on average. Works between other compounds, and the distance, are unchecked. About a fifth of the library was added after this comparison: most of its magnets, ordered alloys and semimetals, every crystal of over 24 atoms, and those with Pr, Nd or a noble gas.", "properties": {"work of separation": {"bar": "missed, with an error in a change of 1.18 J/m², against a bar of 0.45 and 1.44 for predicting no change", "least_change_taken_as_resolved": "1.45 J/m²"}, "contact potential": {"bar": "missed, with an error in a change of 0.41 eV, against a bar of 0.30 and 0.82 for predicting no change", "least_change_taken_as_resolved": "0.45 eV"}}}, "warnings": ["Nothing tests how far the two crystals would react in time, or whether this interface could be grown. Other faces, endings or oxygen contents can give very different values."], "substrate": {"formula": "ThN", "space_group": "Fm-3m", "lattice_lengths_A": [5.16, 5.16, 5.16], "face": "(100)", "cells_in_the_ending": 1, "outer_planes_before_relaxing": "ThN, ThN at 2.6 Å", "on_the_relaxed_bare_face": "each element's outermost atom lies at a depth of 0.0 Å for N and 0.1 Å for Th", "bare_work_function_eV": 2.28}, "film": {"formula": "NbN", "space_group": "P-6m2", "lattice_lengths_A": [2.948, 2.948, 2.873], "face": "(10-10)", "cells_in_the_ending": 1, "outer_planes_before_relaxing": "N, Nb at 0.9 Å, N at 2.6 Å", "on_the_relaxed_bare_face": "each element's outermost atom lies at a depth of 0.0 Å for N and 0.6 Å for Nb", "note": "The lattice lengths are the unstrained crystal's, and the bare levels the strained film's.", "bare_work_function_eV": 5.6}, "fit": "8 cells of NbN(10-10) on 5 of ThN(100), with [1-21-3] along [01-3], in 66.6 Å² and 130 atoms; the film is strained by +0.4% and −2.1% in the plane and +0.5% along its normal", "values": {"work_of_separation_J_per_m2": 2.61, "shortest_distance_across_A": 2.43, "contact_potential_eV": 3.32}, "standard_errors": {}, "definitions": {"work_of_separation_J_per_m2": "The energy to part the interface into two relaxed slabs, with the film still strained.", "shortest_distance_across_A": "The shortest distance between an atom of the substrate and one of the film.", "contact_potential_eV": "The film's work function less the substrate's, on the bare faces that join."}, "search": ["the learned potential PET-MAD, with D3's dispersion, relaxed 32 placings, and has a work of separation of 2.88 J/m² for this one", "ThN ends, before relaxing and in one cell of its face, in ThN, ThN at 2.6 Å", "NbN ends, before relaxing and in one cell of its face, in N, Nb at 0.9 Å, N at 2.6 Å"], "other_endings": [], "bonding": "shortest distance across 2.43 Å (N–Th, the film's atom first); contacts within 1.17 times their covalent radii and 0.7 Å of both atoms' shortest: N–Th 12.0 per nm² at 2.43–3.05 Å, Nb–Th 3.0 per nm² at 3.22–3.24 Å", "structure": {"cell_A": [[3.649, 7.298, 0.0], [-7.298, 3.649, 0.0], [0.0, 0.0, 38.4]], "symbols": "Th N Th N Th N Th N Th N Th N Th N Th N Th N Th N Th N Th N Th N Th N Th N Th N Th N Th N Th N Th N Th N Th N Th N Th N Th N Nb N Nb N Nb N Nb N Nb N Nb N Nb N Nb N Nb N Nb N Nb N Nb N Nb N Nb N Nb N Nb N Nb N Nb N Nb N Nb N Nb N Nb N Nb N Nb N Nb N Nb N Nb N Nb N Nb N Nb N Nb N Nb N Nb N Nb N Nb N Nb N Nb N Nb N Nb N Nb N", "substrate_atoms": 50, "positions_from_the_learned_potential_A": [[-3.65, 3.65, 7.4], [-1.82, 5.48, 7.47], [-1.82, 5.47, 9.92], [-3.65, 3.65, 9.78], [-3.65, 3.65, 12.42], [-1.82, 5.47, 12.42], [-1.81, 5.45, 14.96], [-3.65, 3.65, 15.07], [-3.65, 3.64, 17.73], [-1.76, 5.55, 17.29], [-3.65, 7.29, 7.4], [-1.82, 9.13, 7.47], [-1.82, 9.12, 9.92], [-3.65, 7.3, 9.78], [-3.65, 7.3, 12.42], [-1.82, 9.12, 12.42], [-1.85, 9.14, 14.96], [-3.63, 7.29, 15.02], [-3.61, 7.27, 17.65], [-1.88, 9.04, 17.29], [-3.65, 10.94, 7.4], [-5.47, 5.48, 7.47], [-5.47, 5.47, 9.92], [-7.29, 3.65, 9.78], [0.0, 0.0, 12.42], [-5.47, 5.47, 12.42], [-5.49, 5.46, 14.98], [3.63, 7.29, 15.1], [3.45, 7.2, 17.8], [-5.3, 5.52, 17.24], [0.0, 3.65, 7.4], [1.83, 5.48, 7.47], [1.83, 5.47, 9.92], [0.0, 3.65, 9.78], [0.0, 3.65, 12.42], [1.82, 5.47, 12.42], [1.82, 5.47, 14.93], [0.02, 3.66, 15.1], [0.17, 3.74, 17.79], [1.81, 5.49, 17.24], [0.0, 7.29, 7.4], [-1.82, 1.83, 7.47], [-1.82, 1.82, 9.92], [0.0, 7.3, 9.78], [0.0, 7.3, 12.42], [-1.82, 1.82, 12.42], [-1.81, 1.84, 14.98], [-0.02, 7.31, 15.02], [-0.05, 7.33, 17.65], [-1.96, 1.8, 17.25], [-2.28, 8.63, 31.0], [-3.19, 6.8, 30.13], [-3.65, 8.17, 28.45], [-4.56, 6.35, 27.58], [-2.28, 8.63, 25.87], [-3.19, 6.8, 25.01], [-3.64, 8.17, 23.29], [-4.56, 6.36, 22.46], [-5.05, 7.72, 20.72], [-3.21, 6.82, 19.96], [-4.1, 4.98, 31.0], [-5.02, 3.16, 30.13], [-5.47, 4.52, 28.45], [-2.74, 10.0, 27.58], [-4.1, 4.98, 25.87], [-5.01, 3.16, 25.01], [-5.47, 4.52, 23.31], [-2.72, 9.98, 22.44], [-6.8, 4.09, 20.79], [-4.97, 3.21, 19.91], [-1.37, 5.9, 31.0], [-2.28, 4.07, 30.13], [-2.74, 5.44, 28.45], [-3.65, 3.61, 27.58], [-1.37, 5.89, 25.87], [-2.28, 4.07, 25.01], [-2.74, 5.44, 23.29], [-3.65, 3.61, 22.44], [-4.11, 5.0, 20.74], [-2.31, 4.01, 19.9], [1.37, 6.81, 31.0], [0.46, 4.98, 30.13], [-0.0, 6.35, 28.45], [-0.91, 4.52, 27.58], [1.37, 6.8, 25.87], [0.46, 4.98, 25.01], [-0.0, 6.35, 23.29], [-0.93, 4.53, 22.44], [-1.38, 5.87, 20.68], [0.42, 4.95, 19.9], [-3.19, 2.25, 31.0], [-0.46, 7.72, 30.13], [-0.91, 9.08, 28.45], [-1.82, 7.26, 27.58], [-3.19, 2.24, 25.87], [-0.45, 7.72, 25.01], [-0.91, 9.08, 23.29], [-1.82, 7.26, 22.42], [-2.27, 8.65, 20.69], [-0.44, 7.7, 19.97], [-0.46, 3.16, 31.0], [-1.37, 1.33, 30.13], [-1.82, 2.7, 28.45], [0.91, 8.17, 27.58], [-0.45, 3.16, 25.87], [-1.36, 1.33, 25.01], [-1.83, 2.7, 23.31], [0.92, 8.16, 22.45], [-3.18, 2.22, 20.73], [-1.3, 1.27, 20.01], [-5.02, 7.72, 31.0], [-5.93, 5.89, 30.13], [0.91, 3.61, 28.45], [-0.0, 1.79, 27.58], [-5.02, 7.72, 25.87], [-5.92, 5.89, 25.01], [0.91, 3.62, 23.31], [0.0, 1.78, 22.49], [-0.49, 3.13, 20.79], [-5.99, 5.95, 20.01], [-6.84, 4.07, 31.0], [-4.11, 9.54, 30.13], [2.74, 7.26, 28.45], [1.82, 5.44, 27.58], [-6.84, 4.07, 25.87], [-4.1, 9.54, 25.01], [2.74, 7.25, 23.31], [1.83, 5.43, 22.44], [1.4, 6.8, 20.72], [-4.06, 9.56, 19.89]], "relaxed_positions_A": [[-3.65, 3.65, 7.4], [-1.82, 5.48, 7.47], [-1.82, 5.47, 9.92], [-3.65, 3.65, 9.78], [-3.65, 3.65, 12.42], [-1.82, 5.47, 12.42], [-1.82, 5.46, 15.01], [-3.65, 3.65, 15.15], [-3.65, 3.64, 17.8], [-1.75, 5.55, 17.34], [-3.65, 7.29, 7.4], [-1.82, 9.13, 7.47], [-1.82, 9.12, 9.92], [-3.65, 7.3, 9.78], [-3.65, 7.3, 12.42], [-1.82, 9.12, 12.42], [-1.83, 9.13, 15.01], [-3.64, 7.29, 15.12], [-3.64, 7.29, 17.75], [-1.89, 9.05, 17.34], [-3.65, 10.94, 7.4], [-5.47, 5.48, 7.47], [-5.47, 5.47, 9.92], [-7.29, 3.65, 9.78], [0.0, 0.0, 12.42], [-5.47, 5.47, 12.42], [-5.48, 5.46, 15.02], [3.64, 7.29, 15.21], [3.59, 7.25, 17.79], [-5.43, 5.43, 17.31], [0.0, 3.65, 7.4], [1.83, 5.48, 7.47], [1.83, 5.47, 9.92], [0.0, 3.65, 9.78], [0.0, 3.65, 12.42], [1.82, 5.47, 12.42], [1.83, 5.47, 14.99], [0.01, 3.66, 15.2], [0.05, 3.7, 17.79], [1.82, 5.48, 17.28], [0.0, 7.29, 7.4], [-1.82, 1.83, 7.47], [-1.82, 1.82, 9.92], [0.0, 7.3, 9.78], [0.0, 7.3, 12.42], [-1.82, 1.82, 12.42], [-1.82, 1.83, 15.01], [-0.01, 7.31, 15.11], [-0.01, 7.31, 17.74], [-1.86, 1.87, 17.31], [-2.28, 8.63, 31.15], [-3.2, 6.8, 30.27], [-3.65, 8.17, 28.59], [-4.56, 6.34, 27.72], [-2.28, 8.63, 26.02], [-3.19, 6.8, 25.16], [-3.64, 8.17, 23.43], [-4.56, 6.36, 22.59], [-5.05, 7.72, 20.87], [-3.21, 6.83, 20.1], [-4.11, 4.98, 31.15], [-5.02, 3.15, 30.27], [-5.48, 4.52, 28.59], [-2.74, 9.99, 27.72], [-4.11, 4.98, 26.02], [-5.02, 3.15, 25.16], [-5.47, 4.52, 23.46], [-2.72, 9.99, 22.58], [-6.81, 4.09, 20.93], [-4.98, 3.22, 20.06], [-1.37, 5.89, 31.15], [-2.28, 4.06, 30.27], [-2.74, 5.43, 28.59], [-3.65, 3.61, 27.72], [-1.37, 5.89, 26.02], [-2.28, 4.06, 25.16], [-2.74, 5.44, 23.44], [-3.65, 3.61, 22.58], [-4.11, 5.0, 20.89], [-2.31, 4.0, 20.05], [1.37, 6.8, 31.15], [0.45, 4.98, 30.27], [-0.0, 6.34, 28.59], [-0.92, 4.52, 27.72], [1.37, 6.8, 26.02], [0.46, 4.98, 25.16], [-0.0, 6.34, 23.43], [-0.92, 4.53, 22.57], [-1.38, 5.87, 20.83], [0.41, 4.95, 20.06], [-3.2, 2.24, 31.15], [-0.46, 7.71, 30.27], [-0.92, 9.08, 28.59], [-1.83, 7.26, 27.72], [-3.19, 2.24, 26.02], [-0.45, 7.71, 25.16], [-0.91, 9.08, 23.44], [-1.82, 7.26, 22.56], [-2.27, 8.65, 20.83], [-0.44, 7.69, 20.1], [-0.46, 3.16, 31.15], [-1.37, 1.33, 30.27], [-1.83, 2.7, 28.59], [0.91, 8.17, 27.72], [-0.46, 3.15, 26.02], [-1.37, 1.33, 25.16], [-1.83, 2.69, 23.45], [0.91, 8.16, 22.59], [-3.19, 2.22, 20.88], [-1.33, 1.25, 20.17], [-5.02, 7.72, 31.15], [-5.93, 5.89, 30.27], [0.91, 3.61, 28.59], [-0.0, 1.78, 27.72], [-5.02, 7.71, 26.02], [-5.93, 5.89, 25.16], [0.92, 3.61, 23.45], [-0.0, 1.78, 22.62], [-0.49, 3.12, 20.93], [-5.97, 5.96, 20.18], [-6.84, 4.07, 31.15], [-4.11, 9.54, 30.27], [2.73, 7.26, 28.59], [1.82, 5.43, 27.72], [-6.84, 4.06, 26.02], [-4.1, 9.54, 25.16], [2.73, 7.25, 23.45], [1.82, 5.43, 22.57], [1.4, 6.79, 20.87], [-4.05, 9.56, 20.05]], "largest_force_eV_per_A": 0.054}, "run_times": ["structure search with the learned potential PET-MAD and D3 (130 atoms): 245 s on 16 vCPUs (AMD EPYC).", "r²SCAN+rVV10 relaxation of a slab in our DFT code, 2 runs (50 to 130 atoms): 395 to 2,006 s each on 16 vCPUs (AMD EPYC, Intel Xeon).", "r²SCAN+rVV10 single point of a slab in our DFT code, 2 runs (50 to 130 atoms): 137 to 1,622 s each on 16 vCPUs (AMD EPYC, Intel Xeon).", "r²SCAN+rVV10 relaxation of a slab in our DFT code (80 atoms): 110 s on 16 vCPUs (Intel Xeon).", "r²SCAN+rVV10 single point of a slab in our DFT code (80 atoms): 97 s on 16 vCPUs (Intel Xeon)."]}